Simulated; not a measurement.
{"formula": "Sr2BN2F", "space_group": "Pnma", "property": "large polarons", "method": {"name": "r²SCAN, by Fröhlich's model and Feynman's solution of it, from the band masses, the Born charges and the vibrations at Γ", "program": "dft", "known_error": "In our tests on six simple semiconductors and halides, the electrons' coupling lay within 20% of the value that follows from measurements in five (listed by Devreese, arXiv:cond-mat/0004497) and was half of it in CuCl (whose measured phonon we took from memory), and holes, edges of d or f bands and compounds of Pb, Bi or Po weren't tested."}, "notes": ["Masses are in electron masses, at the polar phonons' energy from each band edge, and α is the Fröhlich coupling. The model leaves out short-range forces, which can trap a carrier whatever its α.", "The remaining notes are on the crystal's structure and ground state.", "The gap in r²SCAN is typically 20 to 30% too narrow, by our tests."], "structure": {"cell": {"a": 9.865, "b": 3.908, "c": 10.197}, "sites": [["Sr", "4c", 0.0262, 0.25, 0.1616], ["Sr", "4c", 0.1767, 0.25, 0.5201], ["B", "4c", 0.2289, 0.25, 0.8276], ["N", "4c", 0.1472, 0.25, 0.9337], ["N", "4c", 0.3173, 0.25, 0.7293], ["F", "4c", 0.4538, 0.25, 0.1005]], "relaxed_in": "r²SCAN", "starting_structure": "a measured one from the Crystallography Open Database"}, "values": {"electron_frohlich_coupling": 2.23, "electron_polaron_binding_meV": 114, "electron_polaron_mass_m_e": 0.72, "hole_frohlich_coupling": 3.85, "hole_polaron_binding_meV": 201, "hole_polaron_mass_m_e": 3.6, "mean_longitudinal_polar_phonon_meV": 49}, "ground_state": {"method": "r²SCAN", "program": "dft", "energy_above_hull_meV_per_atom": 0, "magnetic_order": "none"}, "notes_on_the_results": {"notes": ["ε∞ is 3.38 and ε₀ is 9.76, and 1/ε∞ − 1/ε₀, as a mean over directions, is 0.194. The longitudinal polar modes that screen most lie at about 45 meV.", "Electrons, at Γ: the conductivity mass is 0.46, and α uses ⟨√m⟩² = 0.46. Summed over the polar modes, α is 2.23, and with a mean phonon of 49 meV the length √(ħ/2mω) is 12.9 Å. The polaron is bound by 114 meV, and its mass is 0.72.", "Holes, at Γ: the conductivity mass is 1.3, and α uses ⟨√m⟩² = 1.4. Summed over the polar modes, α is 3.85, and with a mean phonon of 49 meV the length √(ħ/2mω) is 7.4 Å. The polaron is bound by 201 meV, and its mass is 3.6."]}, "run_times": {"this_property": ["r²SCAN DFPT Γ-point phonons, permittivity and Born charges with their ground state (24 atoms, 24 k-points, further k-points of its own for the field's response): 51 s on 16 vCPUs (AMD EPYC).", "r²SCAN single point with band energies (24 atoms, 24 k-points, bands at 56 k-points): 10 s on 16 vCPUs (AMD EPYC).", "Together these used 16 vCPU-minutes."]}}